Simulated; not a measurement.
{"formula": "PbCrO4", "space_group": "P2_1/c", "property": "the band gap in LAK, TASK, mTASK or HLE17, semilocal stand-ins for a hybrid", "method": {"name": "a meta-GGA made for gaps, starting from the crystal as relaxed in r²SCAN", "program": "VASP 6.6.1", "settings": {"functional": "HLE17"}, "run_in": "HLE17", "in_general": "Each meta-GGA is self-consistent on the ground state's structure and magnetic order, without spin–orbit coupling. Against measured gaps, our mean signed errors for s–p semiconductors and for insulators over 4.5 eV were: TASK +0.1 and −0.5 eV, mTASK +0.4 and +0.5, LAK −0.2 and −2.4, HLE17 −0.3 and −1.7, and r²SCAN −0.6 and −2.5. All were low for oxides with empty d shells, and TASK averaged −0.7 in oxides and fluorides. VASP gives the levels, and our own scripts find the band edges. Any check in GPAW calls Libxc through a wrapper of our own for LAK and HLE17, and makes some of its PAW files afresh.", "caveats": ["HLE17's authors scaled its exchange and correlation empirically, partly to match semiconductors' measured band gaps, and this crystal may have been among those used."]}, "values": {"band_gap_in_HLE17_in_eV": 1.96, "excess_of_the_least_direct_gap_over_the_band_gap_in_HLE17_in_eV": 0.06}, "structure": {"cell": {"a": 6.805, "b": 7.437, "c": 8.741, "beta": 127.18}, "sites": [["Pb", "4e", 0.1803, 0.1406, 0.2825], ["Cr", "4e", 0.3206, 0.6649, 0.2013], ["O", "4e", 0.1437, 0.6556, 0.6267], ["O", "4e", 0.1936, 0.509, 0.2486], ["O", "4e", 0.3472, 0.5995, 0.0333], ["O", "4e", 0.3983, 0.2113, 0.1125]], "relaxed_in": "r²SCAN", "starting_structure": "a measured one from the Crystallography Open Database"}, "notes_on_the_results": {"notes": ["Band gap in HLE17, by VASP, on the structure that r²SCAN gave: 1.96 eV, indirect, from a point near k = (0.46, 0, −0.29) to the zone-boundary point k = (0.5, 0, 0). At their nearest, the two edges' k-points lie 0.29 Å⁻¹ apart. The least direct gap is 2.03 eV, at a point near k = (0.48, 0.02, −0.19). Here k is in the reciprocal axes of the conventional cell.", "Band gap in r²SCAN itself, by our DFT code in the ground state: 2.06 eV, indirect, from a point near k = (0.45, 0, −0.29) to the zone-boundary point k = (0.5, 0, 0)."]}, "run_times": {"this_calculation": ["VASP, HLE17 ground state and band-edge search (24 atoms, 36 k-points): 44 min on 16 vCPUs (AMD EPYC)."]}}